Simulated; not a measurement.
{"step": "ZrCp2Cl2* → Zr(cyclo[CCHCHCHCH])CpCl2* + H*", "abbreviations": {"Cp": "cyclopentadienyl, C5H5"}, "face": "D0₂₃-ZrAl₃(110)", "about": "Part of a network of reactions for the thermal atomic layer deposition of ZrAl3 on itself. The slab was cut from the crystal at rev-vdW-DF2's lattice (a = 4.007, c = 17.296 Å), and is 8.6 Å thick, with its lowest 57% of atoms held and Al outermost. In rev-vdW-DF2 it had the lowest surface energy of 26 endings of 5 low-index faces that aren't polar, each in its smallest cell, at chemical potentials midway between those of the film's equilibria with its two neighbouring solids. In rev-vdW-DF2's tests of this slab with Cl, CO and an adatom, a finer k-mesh than the energies' moved an energy of adsorption by up to 0.03 eV (1.9%), a wider cell (where the site was the same) by 0.01 eV (0.7%), and more held layers by 0.05 eV (3.6%), where the percentages are of those energies' mean size. The film is taken to be this form of the crystal, though it may grow in another, or be amorphous.", "method": "Plane-wave PAW DFT in our DFT code. rev-vdW-DF2 made the structures and vibrations, from starts that learned potentials proposed, and r²SCAN+rVV10, optB88-vdW and RPBE are single points on those structures. optB88-vdW is close kin to rev-vdW-DF2, so their agreement shows little, and RPBE has no dispersion, so it binds large fragments too weakly. A star marks what is adsorbed. Each fragment is alone in its cell on a clean face, where a film that grows is crowded and rough. Energies are electronic, with no zero-point energy unless they say so. The slab is Al110Zr30, with its lowest 80 atoms held, in a cell of 2.45 nm² by 27.5 Å, with a dipole correction. Its k-mesh is 2×2 shifted for structures and 2×2 shifted for energies, which are extrapolated from a Gaussian smearing of 0.2 eV. Each energy had a search for lower electronic states. rev-vdW-DF2's also tested for a magnet, and the other methods have spin only where it found one. Wavenumbers are with the slab held still, so by the reduced mass the stretch of a bond to one of its atoms is too low, by up to about half where that atom is much the lighter. Reactants and products are each at their lowest found, and apart, from runs that aren't among those timed here. For a metal complex that any cycle doses, a whole silane, H2, O2, O3 and N2O, that is only among the forms in which it lands from the gas. Free molecules and solids were relaxed in rev-vdW-DF2 too, in cells and meshes of their own, and each method has one cutoff for them and the slab. Atoms count as bonded within 1.22 times the sum of their covalent radii plus 0.1 Å, and hollows of different stacking aren't told apart.", "search": "The learned potential PET-MAD began 18 scans and 40 guesses with the bonds half made, and refined the lowest, which it also tried at 24 other places. Another learned potential climbed from 32 copies of the lowest tops. DFT tried 4 of the lowest paths, and a lower one may exist. Moves between sites and conformers are taken to be faster than the step. One calculator jumped between all these structures, which is the likely cause of any warning on its trajectory's energy.", "known_errors": ["Against 15 barriers of small molecules on Ru, Rh, Ir and NiAl, derived from measurements (three are those of functionals that match molecular beams, one of them RPBE), the mean absolute error was 0.41 eV (46% of the mean size) in rev-vdW-DF2, 0.50 (55%) in r²SCAN+rVV10, 0.35 (39%) in optB88-vdW and 0.16 (18%) in RPBE. On average rev-vdW-DF2 put the 7 from the gas 0.56 eV (77%) too low, the 5 splittings on the surface 0.29 eV (31%) too low and the 3 recombinations 0.28 eV (22%) too high. In rev-vdW-DF2, 29 differences between them of over 0.2 eV (0.87 on average) were 58% off, and 86% had the right sign. So rev-vdW-DF2 missed our pass mark (0.2 eV and 25%, with differences under 50% off and 85% right in sign). RPBE met it. Trends between faces are barely tested. No measured case had a halogen, a precursor or a large ligand, or was on Mo or a silicide.", "In all 26 whole reactions that were checked against tabulated enthalpies (of metal halides, carbonyls and RuO₄), all four methods put the way from the gaseous precursor to the film too far uphill, by a mean 1.6 to 1.9 eV a molecule (47% to 57% of the mean size). Their spread doesn't show this error, and how it's shared among the steps is unknown.", "A random 162 steps were searched again on PET-MAD alone, about three times as hard and from another seed. In rev-vdW-DF2 its top was over 0.1 eV lower (about 14% of a typical barrier) in 24, and that much higher in 11. Only 10 of the lower ones were converged saddles that lead to the products, and those were at most 0.5 eV lower.", "As a test of the program alone, VASP made r²SCAN+rVV10 single points on the same structures for 1099 steps of smaller fragments without spin. Its barriers differed from our DFT code's by a mean 0.004 eV (0.6% of their mean size), and by at most 0.03."], "outcome": "The top is a saddle that was converged on DFT's forces, with a negative curvature along its mode. DFT relaxations from its two sides gave the structures before and after it. Those could stop at 0.05 eV/Å, so either may be a shelf and no true minimum.", "top_above_the_reactants_eV": {"rev-vdW-DF2": 0.83, "r²SCAN+rVV10": 0.89, "optB88-vdW": 0.88, "RPBE": 1.16, "range": "0.33 eV, 35% of their mean size (0.06 eV without RPBE)"}, "top_above_the_free_molecule_eV": {"rev-vdW-DF2": -0.16, "r²SCAN+rVV10": -0.15, "optB88-vdW": -0.21, "RPBE": 1.15, "range": "1.36 eV, 326% of their mean size (0.06 eV without RPBE)", "signs": "differ, but only by RPBE's"}, "reaction_energy_eV": {"rev-vdW-DF2": -0.28, "r²SCAN+rVV10": -0.26, "optB88-vdW": -0.25, "RPBE": 0.44, "range": "0.72 eV, 234% of their mean size (0.03 eV without RPBE)", "signs": "differ, but only by RPBE's"}, "rates": {"about": "By transition-state theory, at kT/h over the highest in free energy of the top and the two sides, with no tunnelling, diffusion or count of equivalent paths. Where two fragments meet, a constant is per site, and is to be multiplied by both coverages. The adsorbate's atoms vibrate harmonically on a rigid slab, with imaginary modes and those under 50 cm⁻¹ raised to that, which understates the entropy of what is loosely bound.", "°C": [200, 300, 400], "forward": {"rev-vdW-DF2_zero_point_change_to_the_top_eV": -0.19, "rev-vdW-DF2_prefactor_over_the_top_at_300_°C_per_s": "1.7e+12", "log10_rate_constant_per_s": {"rev-vdW-DF2": [5.4, 6.6, 7.5], "r²SCAN+rVV10": [4.8, 6.1, 7.1], "optB88-vdW": [4.8, 6.1, 7.1], "RPBE": [1.9, 3.7, 5.0], "range": [3.5, 2.9, 2.5], "range_without_RPBE": [0.6, 0.5, 0.4]}}, "backward": {"rev-vdW-DF2_zero_point_change_to_the_top_eV": -0.02, "rev-vdW-DF2_prefactor_over_the_top_at_300_°C_per_s": "1.1e+13", "log10_rate_constant_per_s": {"rev-vdW-DF2": [1.3, 3.4, 4.9], "r²SCAN+rVV10": [1.0, 3.2, 4.6], "optB88-vdW": [1.2, 3.3, 4.8], "RPBE": [5.5, 6.8, 7.8], "range": [4.5, 3.6, 3.2], "range_without_RPBE": [0.3, 0.2, 0.3]}}, "from_the_gas": {"about": "Of an ideal gas that is trapped at every collision, and then either leaves or takes this step, on 15 sites a nm².", "collisions_per_site_and_s_at_10_Pa": [4700.0, 4300.0, 4000.0], "log10_chance_per_collision": {"rev-vdW-DF2": [-2.1, -2.5, -2.8], "r²SCAN+rVV10": [-2.1, -2.6, -2.8], "optB88-vdW": [-1.5, -2.0, -2.4], "RPBE": [-16.0, -14.0, -12.5], "range": [14.5, 12.0, 10.1], "range_without_RPBE": [0.6, 0.6, 0.4]}}}, "in_rev-vdW-DF2": {"apart": {"ZrCp2Cl2*": "Cl to 1 Al (×2)", "Zr(cyclo[CCHCHCHCH])CpCl2*": "Zr to 3 Al and 1 Zr; C to 1 Al (×2); Cl to 1 Al (×2)", "H*": "H to 2 Al"}, "along_the_path": {"before": {"eV_against_the_top_on_the_structures_mesh": -0.7, "parting_C14–H15_Å": 1.09, "bonded": "Cl to 1 Al"}, "top": {"eV_against_the_top_on_the_structures_mesh": 0.0, "parting_C14–H15_Å": 1.37, "bonded": "C to 1 Al; H to 1 Al; Cl to 1 Al"}, "after": {"eV_against_the_top_on_the_structures_mesh": -1.05, "parting_C14–H15_Å": 2.61, "bonded": "C to 1 Al; H to 1 Al and 1 Zr; Cl to 1 Al"}}, "at_the_top": {"bonds_to_the_slab_Å": {"C14–Al(s)": [2.11], "H15–Al(s)": [1.86], "Cl23–Al(s)": [2.36]}, "own_bonds_Å": {"Zr1–C2": 2.5, "Zr1–C4": 2.5, "C2–C4": 1.42, "Zr1–C6": 2.52, "C4–C6": 1.42, "Zr1–C8": 2.55, "C6–C8": 1.42, "Zr1–C10": 2.52, "C2–C10": 1.43, "C8–C10": 1.42, "Zr1–C12": 2.42, "Zr1–C14": 2.44, "C12–C14": 1.45, "C14–H15": 1.37, "Zr1–C16": 2.48, "C14–C16": 1.46, "Zr1–C18": 2.57, "C16–C18": 1.41, "Zr1–C20": 2.52, "C12–C20": 1.42, "C18–C20": 1.42, "Zr1–Cl22": 2.44, "Zr1–Cl23": 2.59}, "bader_charge_e": -1.12, "bader_charges_e": {"Zr1": 2.01, "C2": -0.17, "C4": -0.16, "C6": -0.14, "C8": -0.11, "C10": -0.16, "C12": -0.18, "C14": -0.65, "C16": -0.17, "C18": -0.09, "C20": -0.15, "Cl22": -0.64, "Cl23": -0.79}, "work_function_eV": {"clean": 4.21, "with_it": 4.16}, "largest_move_of_a_slab_atom_Å": 0.16, "wavenumbers_cm-1": "898i 27 32 37 51 57 62 100 120 137 154 175 191 216 238 255 278 287 307 317 348 379 573 597 604 612 670 784 791 796 803 810 824 830 832 832 843 893 897 899 978 1004 1012 1029 1050 1055 1059 1093 1124 1157 1162 1248 1272 1350 1356 1363 1400 1402 1425 1429 3095 3102 3110 3113 3131 3133 3144 3152 3163", "structure_Å": "Zr1 0.00 0.00 3.73; C2 -2.12 -1.18 3.16; H3 -2.73 -0.77 2.35; C4 -1.08 -2.13 3.01; H5 -0.74 -2.56 2.07; C6 -0.54 -2.40 4.30; H7 0.30 -3.05 4.51; C8 -1.26 -1.62 5.24; H9 -1.06 -1.58 6.31; C10 -2.22 -0.86 4.55; H11 -2.93 -0.16 4.99; C12 -1.43 1.80 2.98; H13 -2.49 1.59 2.81; C14 -0.39 1.65 1.98; H15 -0.62 2.35 0.82; C16 0.82 2.08 2.66; H17 1.82 2.08 2.21; C18 0.51 2.51 3.96; H19 1.23 2.84 4.71; C20 -0.87 2.32 4.18; H21 -1.41 2.54 5.10; Cl22 1.39 0.03 5.73; Cl23 2.03 -0.95 2.44; Al(s) -0.57 0.61 0.15; Al(s) 1.94 -0.88 0.09"}}, "notes": ["ZrCp2Cl2* is taken as it lands from the gas, with no full bond from its Zr to the slab. A form with one may be much lower, and may be the one in which it lands on another face.", "Whatever has over nine atoms other than H is in a wider cell than the rest. Each energy is taken against its own cell's clean slab."], "run_times": ["a search for a fragment's poses with the learned potential PET-MAD (163 atoms): 2,046 s on 16 vCPUs (AMD EPYC).", "a search for a step's saddles with the learned potential PET-MAD (163 atoms): 1,395 s on 16 vCPUs (AMD EPYC).", "rev-vdW-DF2 search for a saddle and its ends in our DFT code, with the learned potential PET-MAD choosing the steps, 2 runs (163 atoms): 1,933 to 2,741 s each on 16 vCPUs (AMD EPYC, Intel Xeon).", "rev-vdW-DF2 relaxation of a slab in our DFT code (140 atoms): 65 s on 16 vCPUs (AMD EPYC).", "rev-vdW-DF2 single point on a slab in our DFT code, with a search for lower electronic states, 3 runs (140 to 163 atoms): 54 to 376 s each on 16 vCPUs (AMD EPYC).", "r²SCAN+rVV10 single point on a slab in our DFT code, with a search for lower electronic states, 2 runs (140 to 163 atoms): 318 to 760 s each on 16 vCPUs (Intel Xeon).", "optB88-vdW single point on a slab in our DFT code, with a search for lower electronic states, 2 runs (140 to 163 atoms): 87 to 138 s each on 16 vCPUs (Intel Xeon).", "RPBE single point on a slab in our DFT code, with a search for lower electronic states, 2 runs (140 to 163 atoms): 33 to 89 s each on 16 vCPUs (AMD EPYC, Intel Xeon).", "searches for saddles and their ends with a learned potential, and not DFT (163 atoms): 24 s on one shared H100.", "rev-vdW-DF2 force constants of an adsorbate by finite differences in our DFT code, 4 runs (163 atoms): 1,109 to 4,437 s each on 16 vCPUs (AMD EPYC, Intel Xeon)."]}